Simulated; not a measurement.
{"formula": "LiIO3", "space_group": "P6_3", "property": "the electronic and static permittivities, Born charges and optical vibrations at Γ", "method": {"name": "the dielectric response, starting from the crystal as relaxed in BLYP", "program": "our DFT code", "run_in": "BLYP", "as_run": ["Our DFT code calculated the response to a field and the vibrations at Γ by perturbation theory in BLYP, for the relaxed crystal."], "by_quantity": ["birefringence: BLYP, of the electrons alone, at long wavelengths; in size", "refractive index: BLYP, of the electrons alone, at long wavelengths"], "in_general": "Perturbation theory gives the electronic permittivity and, except in most magnets, the Born charges. Where it can't take the ground state's functional, another stands in. Harmonic vibrations give the ions' part. Against measurements, r²SCAN's electronic permittivity was typically 5% off (HSE06's 2%), at worst 31% high or 66% low, and the top frequency 3%. Across 120 crystals, r²SCAN's static permittivity was typically 4% off below 20, and 21% above. Our DFT code gives the electrons' response and force constants. A repeat uses VASP. Our own scripts take slopes where runs give only forces or Berry phases, impose symmetry and sum rules, find the modes, and apply Gonze and Lee's formulas."}, "notes": ["Our DFT code calculated the response to a field and the vibrations at Γ by perturbation theory in BLYP, for the relaxed crystal."], "values": {"electronic_permittivity": 3.4, "static_permittivity": 8.1, "refractive_index": 1.844, "birefringence": 0.151, "lowest_optical_vibration_at_Γ_in_cm⁻¹": 53, "highest_vibration_at_Γ_without_the_longitudinal_shift_in_cm⁻¹": 737, "highest_vibration_at_Γ_with_the_longitudinal_shift_in_cm⁻¹": 765}, "structure": {"cell": {"a": 5.622, "c": 5.454}, "sites": [["Li", "2a", 0, 0, 0], ["I", "2b", "1/3", "2/3", 0.0638], ["O", "6c", 0.095, 0.7559, 0.2168]], "relaxed_in": "BLYP", "starting_structure": "a measured one from the Crystallography Open Database"}, "notes_on_the_results": {"notes": ["Electronic permittivity ε∞, with the ions held: 3.58 in the plane of a and b and 3.03 along c, with a mean of 3.40. Well below the gap and above the vibrations, the mean gives a refractive index of 1.844, and the birefringence is 0.151, with the lower index for a field along c.", "Born charges in e, as means over directions: Li +1.35 (principal values +1.10, +1.47 and +1.47), I +3.12 (principal values +2.58, +3.39 and +3.39), O −1.49 (principal values −2.36, −1.23 and −0.88). For a shift and a field along c they are +1.10, +2.58 and −1.22.", "Static permittivity, with the ions free and the cell held: 8.62 in the plane of a and b and 6.97 along c, with a mean of 8.07. Of the 4.67 that the ions add to the mean, 2.74 comes from the vibration at 291 cm⁻¹ (kinetic energy 72% Li and 28% O), 0.64 from that at 338 cm⁻¹ (76% O and 14% I) and 0.58 from that at 157 cm⁻¹ (75% Li and 16% O). The lowest vibration that adds 0.1 or more is at 153 cm⁻¹ (89% O), and adds 0.11. The polar vibrations' mean frequency, weighted by what each adds and taken over inverse squares, is 261 cm⁻¹.", "Optical vibrations at Γ, without the longitudinal shift, run from 53 to 737 cm⁻¹, and number 27. The lowest one's kinetic energy is 68% I and 24% O, and the highest one's 93% O. With the field that a long polar wave brings, the highest frequency in any direction is 765 cm⁻¹, and that vibration's kinetic energy is 85% O and 14% I."]}, "run_times": {"this_calculation": ["Our DFT code, BLYP DFPT Γ-point phonons, permittivity and Born charges with their ground state (10 atoms, 80 k-points, 96-point k-mesh for the field's response in a reduced basis, 384-point k-mesh for the sum of the electric susceptibility): 2.2 min on 4 vCPUs (Intel Xeon)."]}}